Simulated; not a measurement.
{"material": "amorphous TeO₂", "defect": "Ni in place of Te", "method": "These results are calculated by density functional theory, in the hybrid HSE06 unless a key names another functional. The film is modelled by 6 periodic cells, with no surface, which were chosen from 8 for a low energy and a wide gap. First the learned potential PET-MAD-S 1.6 quenched them from the melt at about 50 K/ps, with springs to keep hot anions from pairing. r²SCAN then aged each by keeping whichever of over 100 local disturbances lowered it, and r²SCAN+rVV10 relaxed it to zero stress. Plain r²SCAN then relaxed its atoms once more. Each site is a random Te atom of a cell. The film only relaxes about the defect, and isn't melted or annealed with it, so an impurity that was there during growth may be bonded otherwise. Our plane-wave PAW DFT code relaxed each charge at fixed volume and spin, first in r²SCAN (500 eV) from distorted starts and from the neighbouring charges' structures, and then in HSE06 (450 eV) from the best of those, at Γ. Spin–orbit coupling and zero-point motion are left out. Charged cells have Kumagai and Oba's correction, and vertical levels that of Gake et al., both in our own code, with the film's dielectric constants from perturbation theory in r²SCAN, at Γ in one to three of its cells.", "known_error": "In our tests, mostly on vacancies, H and main-group guests in oxides and nitrides, a site's thermodynamic level in HSE06 moved by 0.05 eV in VASP at the same structures (root mean square), by 0.2 in a cell four times as large, and by 0.2 with 60% more starts, which moved a mean of six sites by 0.1. Most hardly moved, and a few by 1 eV or more. Those starts moved HSE06's vertical levels by 0.4 eV, and formation energies in both HSE06 and r²SCAN by 0.2, apart from two sites in Si₃N₄. Where we compared them, HSE06's gaps of such cells lay from about 1.5 eV under measured ones (SiO₂ and AlN) to about 1 over (Nb₂O₅), so whether a level near an edge is in a real film's gap isn't settled.", "check_against_measurements": "In HSE06, eleven vertical levels in amorphous oxides were 0.9 eV from measured absorption, photoemission and detrapping energies (root mean square), which misses our bar of 0.6, though an absorption also has the attraction that these leave out. The error in a change was 1.2 eV, against 2.1 for predicting none. HSE06's thermodynamic levels in two silicate glasses failed against redox potentials in melts: under 80% of pairs were in order, and changes were worse than predicting none. A melt compensates each charge and these cells don't, and the errors follow the defect's charge, by about 1 eV for each unit.", "definitions": "A level is the Fermi level at which two relaxed charges are equal in energy, whatever barrier lies between them. A vertical level keeps the atoms of its first charge, and has no attraction between electron and hole. Each method's edges are its own highest filled and lowest empty levels of the same cell with nothing added. They can be tail states, and they and the film's own traps can lie on the miscoordinated atoms that a fast quench leaves. U is the level at which a charge gains an electron less that at which it loses one. It is given only at sites where every carrier is on or beside the defect, and the spin on the Ni changes in both steps with no bond between anions made or broken, so its mean needn't be the difference of the mean levels. A carrier counts as spread if under about half of it lies in a sphere of 15 atoms' volume. So small a cell can't hold a shallow, hydrogen-like state. A state with no unpaired electron is spin-restricted. Each method has its own state of each charge, which is the lowest that it found, except that one with a spread carrier has to be 0.7 eV lower to count, and one with a carrier trapped elsewhere 0.5 eV. Charges that weren't tried can be lower, as the film itself can trap further carriers. A bond is any contact within 0.45 Å of the covalent radii's sum that no third atom bridges at over 80°. Formation energies have the Fermi level at the method's own valence edge, and exchange atoms with fcc Ni and trigonal Te. They leave out what the glass itself gained, where undoing the defect shows a gain. If the Ni held all the change, its formal valence would be the charge plus 4. An atom's spin or share is that in its Voronoi cell.", "charges_tried": ["+1", "0", "−1", "−2", "−3"], "site": "6 of 6", "place_angstrom": [10.45, 1.68, 7.33], "bonds_of_the_Te_that_was_there_in_r2scan": "O at 1.90, O at 1.97, O at 2.08, O at 2.18 Å", "the_host_cells_atoms_by_number_of_bonds_in_r2scan": {"O": {"1": 6, "2": 59, "3": 3}, "Te": {"3": 7, "4": 23, "5": 4}}, "structure_before_relaxing_made_from_the_r2scan_host": {"lattice_angstrom": [[11.893, 0.335, 0.009], [0.335, 11.0, 0.235], [0.012, 0.231, 12.333]], "positions_angstrom": {"O1": [7.55, 8.55, 1.08], "O2": [6.77, 0.76, 7.57], "O3": [0.49, 6.57, 5.17], "O4": [11.77, 10.83, 11.58], "O5": [7.14, 11.31, 1.65], "O6": [11.79, 1.25, 8.59], "O7": [9.92, 4.62, 5.18], "O8": [5.36, 3.52, 10.26], "O9": [9.12, 1.61, 8.93], "O10": [6.45, 7.18, 3.12], "O11": [2.31, 1.28, 10.06], "O12": [8.0, 2.45, 2.32], "O13": [5.99, 5.73, 5.47], "O14": [1.18, 7.8, 7.3], "O15": [2.62, 2.95, 5.1], "O16": [5.87, 5.89, 0.74], "O17": [2.37, 4.57, 7.22], "O18": [4.67, 8.47, 11.64], "O19": [0.33, 5.23, 8.66], "O20": [9.49, 1.94, 4.45], "O21": [5.15, 10.5, 9.87], "O22": [4.75, 3.03, 7.01], "O23": [12.02, 5.08, 3.08], "O24": [9.6, 10.71, 3.03], "O25": [7.17, 8.66, 9.95], "O26": [8.67, 8.79, 7.75], "O27": [10.53, 3.58, 7.85], "O28": [7.69, 4.19, 4.2], "O29": [2.49, 6.7, 11.8], "O30": [4.27, 6.38, 3.49], "O31": [3.87, 4.59, 1.78], "O32": [3.88, 9.08, 4.12], "O33": [2.95, 2.08, 1.41], "O34": [7.34, 9.42, 3.81], "O35": [8.97, 10.5, 5.77], "O36": [11.97, 7.04, 1.03], "O37": [1.68, 7.37, 3.15], "O38": [3.4, 7.02, 5.8], "O39": [10.39, 8.61, 10.47], "O40": [5.71, 2.93, 1.18], "O41": [11.02, 10.19, 7.47], "O42": [11.5, 9.58, 4.54], "O43": [5.98, 11.1, 5.32], "O44": [7.02, 6.63, 7.92], "O45": [2.05, 9.34, 12.25], "O46": [8.48, 6.97, 4.86], "O47": [4.93, 9.66, 1.68], "O48": [6.75, 1.27, 10.22], "O49": [10.68, 5.1, 12.23], "O50": [0.17, 1.71, 5.9], "O51": [1.97, 10.31, 7.0], "O52": [6.76, 5.85, 10.38], "O53": [2.38, 4.11, 10.01], "O54": [2.14, 0.41, 4.41], "O55": [8.4, 6.03, 1.86], "O56": [5.5, 9.28, 7.5], "O57": [9.94, 6.26, 7.27], "O58": [1.45, 4.14, 0.64], "O59": [4.45, 5.66, 8.64], "O60": [4.56, 1.49, 11.74], "O61": [11.83, 10.4, 1.81], "O62": [11.96, 3.03, 10.88], "O63": [12.06, 2.37, 2.12], "O64": [8.02, 4.12, -0.04], "O65": [9.77, 2.14, 0.13], "O66": [2.4, 10.34, 2.27], "O67": [8.94, 10.88, 11.44], "O68": [3.01, 8.86, 9.11], "Te69": [5.48, 11.16, 7.09], "Te70": [7.69, 6.2, 12.4], "Te71": [3.32, 7.79, 0.53], "Te72": [5.19, 7.44, 4.88], "Te73": [11.39, 11.17, 3.56], "Te74": [8.03, 11.14, 4.19], "Te75": [7.47, 2.13, 0.58], "Te76": [11.85, 6.94, 3.16], "Te77": [4.01, 3.16, 0.29], "Te78": [0.59, 5.75, 12.0], "Te79": [1.16, 2.48, 9.3], "Te80": [8.04, 5.36, 5.77], "Te81": [1.28, 10.76, 0.58], "Te82": [9.39, 3.54, 3.5], "Te83": [11.35, 5.13, 6.92], "Te84": [6.1, 4.81, 8.95], "Te85": [4.83, 1.62, 9.88], "Te86": [1.46, 3.27, 2.43], "Te87": [3.81, 4.18, 5.95], "Te88": [10.31, 9.65, 11.97], "Te89": [1.27, 9.33, 8.45], "Te90": [10.04, 9.01, 6.4], "Te91": [10.11, 3.62, 11.16], "Te92": [8.23, 7.83, 2.92], "Te93": [1.81, 8.01, 5.26], "Te94": [4.98, 8.68, 9.41], "Te95": [2.32, 5.6, 8.85], "Te96": [3.95, 10.72, 3.24], "Te97": [8.3, 7.42, 9.07], "Te98": [8.28, 11.15, 9.47], "Te99": [6.38, 9.96, 0.51], "Te100": [1.98, 1.24, 6.09], "Te101": [5.51, 5.2, 2.56], "Ni102": [10.45, 1.68, 7.33]}}, "gap_in_hse06_ev": 3.91, "gap_in_r2scan_ev": 3.09, "levels": [{"charges": "+1/0", "above_valence_edge_in_hse06_ev": 0.2, "below_conduction_edge_in_hse06_ev": 3.71, "above_valence_edge_in_r2scan_ev": 0.3, "notes_on_hse06": ["Here a carrier lies mainly on the film's atoms beyond the defect's first neighbours at charge +1 and 0, in a trap that the film has anyway or that the defect made."]}, {"charges": "0/−1", "above_valence_edge_in_hse06_ev": 2.61, "below_conduction_edge_in_hse06_ev": 1.3, "above_valence_edge_in_r2scan_ev": 1.51, "notes_on_hse06": ["Here a carrier lies mainly on the film's atoms beyond the defect's first neighbours at charge 0, in a trap that the film has anyway or that the defect made."]}, {"charges": "−1/−2", "above_valence_edge_in_hse06_ev": 0.42, "below_conduction_edge_in_hse06_ev": 3.49, "above_valence_edge_in_r2scan_ev": 0.56}, {"charges": "−2/−3", "above_valence_edge_in_hse06_ev": 3.21, "below_conduction_edge_in_hse06_ev": 0.7, "above_valence_edge_in_r2scan_ev": 2.62, "notes_on_hse06": ["Here a carrier lies mainly on the film's atoms beyond the defect's first neighbours at charge −3, in a trap that the film has anyway or that the defect made."]}, {"charges": "0/−2", "above_valence_edge_in_hse06_ev": 1.52, "below_conduction_edge_in_hse06_ev": 2.39, "above_valence_edge_in_r2scan_ev": 1.03, "notes_on_hse06": ["Here a carrier lies mainly on the film's atoms beyond the defect's first neighbours at charge 0, in a trap that the film has anyway or that the defect made."]}], "vertical_levels": [{"from_charge": "+1", "to_charge": "0", "above_valence_edge_in_hse06_ev": 1.54, "below_conduction_edge_in_hse06_ev": 2.37}, {"from_charge": "−1", "to_charge": "−2", "above_valence_edge_in_hse06_ev": 1.74, "below_conduction_edge_in_hse06_ev": 2.17}], "states_in_hse06": [{"charge": "+1", "unpaired_electrons": 1, "carriers": "some trapped elsewhere in the film", "lowest_of_the_charges_tried_at_fermi_levels": "below 0.20 eV", "formation_energy_in_r2scan_ev": 0.11, "correction_included_in_hse06_ev": -0.08, "bonds_of_the_added_Ni": "O at 1.84, O at 1.86, O at 1.87, O at 1.93, O at 2.05 Å", "atoms_with_most_spin": [{"atom": "Ni102", "spin": 0.97}, {"atom": "O6", "spin": 0.12, "from_the_added_atom_angstrom": 2.1, "bonds": "Ni at 2.05, Te at 2.05, Te at 2.11 Å"}], "trapped_pairs": [{"what": "two holes, on a Te that five or six short bonds show to be hexavalent", "mainly_on": [{"atom": "Te98", "from_the_added_atom_angstrom": 3.6, "bonds": "O at 1.87, O at 1.91, O at 1.93, O at 1.93, O at 1.94, O at 2.04 Å"}]}], "other_minima": [{"uncorrected_energy_over_this_in_hse06_ev": -0.42, "unpaired_electrons": 1}, {"uncorrected_energy_over_this_in_hse06_ev": -0.42, "unpaired_electrons": 3}, {"uncorrected_energy_over_this_in_hse06_ev": -0.25, "unpaired_electrons": 3}], "unpaired_electrons_tried_in_either_method": [1, 3, 5], "starts": {"HSE06": 6, "r²SCAN": 21}, "largest_force_ev_per_angstrom": 0.023, "relaxed_positions_of_atoms_that_moved_over_0.15_angstrom": {"O1": [7.43, 8.39, 1.2], "O2": [6.84, 0.2, 7.5], "O3": [0.85, 6.69, 4.8], "O5": [7.18, 11.17, 1.86], "O6": [12.3, 0.92, 8.7], "O7": [9.98, 4.27, 5.31], "O8": [5.69, 3.6, 10.0], "O9": [9.2, 1.14, 8.53], "O10": [6.73, 6.86, 3.42], "O11": [2.61, 1.4, 10.28], "O12": [8.14, 2.53, 2.14], "O13": [5.27, 5.82, 6.17], "O14": [0.83, 7.91, 7.17], "O15": [2.41, 2.92, 5.37], "O16": [5.95, 5.92, 0.93], "O17": [2.37, 4.92, 7.11], "O18": [4.46, 8.5, 11.67], "O19": [0.27, 4.96, 8.64], "O20": [9.55, 1.83, 4.21], "O21": [4.87, 10.55, 9.81], "O22": [4.63, 3.39, 7.22], "O25": [7.25, 9.1, 9.6], "O26": [9.26, 9.42, 8.22], "O27": [10.67, 3.18, 7.91], "O29": [2.33, 6.67, 11.99], "O30": [4.33, 6.47, 3.65], "O32": [3.87, 9.13, 4.3], "O34": [7.47, 9.27, 3.92], "O35": [8.94, 10.64, 5.71], "O36": [11.56, 6.88, 0.87], "O37": [1.81, 7.14, 2.38], "O38": [3.26, 7.32, 6.03], "O39": [11.17, 8.2, 10.66], "O41": [11.29, 10.62, 7.14], "O42": [11.26, 9.64, 4.65], "O44": [7.69, 7.31, 7.24], "O45": [1.93, 9.21, 12.56], "O46": [9.07, 6.81, 4.73], "O47": [4.89, 9.64, 1.85], "O48": [6.87, 0.9, 10.07], "O49": [10.53, 5.05, 11.76], "O50": [0.09, 1.55, 6.09], "O51": [2.14, 10.09, 7.14], "O52": [6.82, 6.28, 9.71], "O55": [8.6, 5.9, 1.77], "O56": [5.22, 9.07, 7.18], "O57": [9.94, 5.78, 7.25], "O58": [1.23, 4.14, 0.57], "O59": [4.26, 5.8, 8.94], "O60": [4.9, 1.6, 11.71], "O62": [11.97, 2.85, 10.77], "O64": [7.76, 4.13, -0.28], "O65": [9.57, 2.17, -0.2], "O66": [2.36, 10.35, 2.43], "O67": [9.2, 10.35, 10.88], "O68": [2.65, 8.88, 9.54], "Te69": [5.44, 10.88, 6.99], "Te71": [3.09, 7.62, 0.86], "Te72": [5.03, 7.52, 5.25], "Te73": [11.29, 11.27, 3.6], "Te74": [7.97, 11.1, 4.01], "Te75": [7.49, 2.3, 0.44], "Te76": [11.99, 7.01, 2.96], "Te77": [4.1, 3.27, 0.35], "Te78": [0.44, 5.77, 11.84], "Te79": [1.35, 2.29, 9.32], "Te80": [8.49, 5.41, 5.84], "Te81": [1.3, 10.71, 0.74], "Te83": [11.43, 4.64, 6.95], "Te84": [5.84, 4.85, 8.61], "Te85": [4.94, 1.52, 9.86], "Te86": [1.38, 3.35, 2.33], "Te87": [3.75, 4.33, 5.9], "Te88": [10.58, 9.43, 11.86], "Te89": [1.04, 9.53, 8.55], "Te90": [10.12, 9.35, 6.35], "Te91": [10.15, 3.5, 10.76], "Te92": [8.33, 7.73, 3.0], "Te93": [1.69, 8.28, 5.51], "Te94": [4.52, 8.71, 9.8], "Te96": [3.91, 10.74, 3.39], "Te97": [8.2, 7.5, 8.98], "Te98": [8.32, 10.79, 9.22], "Te99": [6.36, 9.9, 0.74], "Te101": [5.5, 5.26, 2.75], "Ni102": [10.76, 1.4, 7.43]}}, {"charge": "0", "unpaired_electrons": 2, "carriers": "some trapped elsewhere in the film", "lowest_of_the_charges_tried_at_fermi_levels": "above 0.20 eV and below 1.52 eV", "formation_energy_in_r2scan_ev": 0.41, "bonds_of_the_added_Ni": "O at 2.00, O at 2.00, O at 2.02, O at 2.05, O at 2.25 Å", "atoms_with_most_spin": [{"atom": "Ni102", "spin": 1.77}], "trapped_pairs": [{"what": "two holes, on a Te that five or six short bonds show to be hexavalent", "mainly_on": [{"atom": "Te89", "from_the_added_atom_angstrom": 3.2, "bonds": "O at 1.81, O at 1.89, O at 1.91, O at 1.96, O at 2.02, O at 2.05 Å"}]}], "unpaired_electrons_tried_in_either_method": [0, 2, 4], "starts": {"HSE06": 1, "r²SCAN": 25}, "largest_force_ev_per_angstrom": 0.02, "relaxed_positions_of_atoms_that_moved_over_0.15_angstrom": {"O1": [7.71, 8.41, 1.28], "O2": [6.7, 1.51, 7.39], "O3": [0.99, 6.61, 4.79], "O4": [11.96, 11.18, 11.53], "O5": [7.24, 11.18, 1.79], "O6": [12.26, 0.9, 8.44], "O7": [9.69, 4.29, 5.56], "O8": [5.2, 3.53, 10.04], "O9": [9.21, 1.71, 8.54], "O10": [6.55, 7.05, 3.26], "O11": [2.63, 1.72, 10.4], "O12": [8.26, 2.44, 2.2], "O13": [5.75, 5.66, 5.49], "O14": [1.02, 8.05, 7.12], "O15": [2.02, 3.27, 5.22], "O16": [5.92, 5.91, 0.88], "O17": [1.97, 5.05, 7.21], "O18": [4.36, 8.11, 11.37], "O19": [0.03, 5.64, 8.74], "O20": [9.32, 1.75, 4.54], "O21": [4.87, 10.5, 10.59], "O22": [4.19, 3.43, 7.04], "O24": [9.69, 10.5, 3.15], "O25": [6.72, 8.59, 9.93], "O26": [8.99, 8.8, 8.02], "O27": [11.18, 3.52, 7.91], "O29": [2.11, 6.69, 11.82], "O30": [4.25, 6.57, 3.52], "O32": [4.06, 9.27, 4.28], "O34": [7.5, 9.26, 3.97], "O36": [11.41, 6.76, 0.88], "O37": [1.74, 7.15, 2.24], "O38": [3.47, 7.26, 6.0], "O39": [11.77, 9.2, 9.5], "O40": [5.75, 2.96, 1.33], "O41": [11.12, 10.41, 7.27], "O42": [11.7, 9.53, 4.52], "O43": [6.14, 11.22, 5.25], "O44": [6.89, 6.94, 7.58], "O46": [8.5, 6.73, 5.04], "O48": [6.84, 1.18, 10.1], "O49": [10.45, 4.88, 11.86], "O50": [0.01, 1.43, 5.62], "O51": [1.97, 10.31, 6.61], "O52": [6.72, 5.8, 9.95], "O53": [2.07, 4.33, 9.92], "O54": [2.48, 0.82, 4.28], "O55": [8.48, 5.81, 1.93], "O56": [5.61, 10.12, 7.88], "O57": [9.41, 5.78, 7.64], "O58": [1.26, 4.05, 0.58], "O59": [4.12, 5.86, 8.81], "O60": [4.88, 1.62, 11.8], "O62": [11.94, 2.92, 10.65], "O64": [7.77, 4.04, -0.16], "O65": [9.56, 2.01, -0.33], "O67": [9.38, 10.49, 10.62], "O68": [2.51, 9.4, 9.17], "Te69": [5.48, 11.69, 6.91], "Te70": [7.74, 6.1, 12.58], "Te71": [3.1, 7.62, 0.54], "Te76": [12.0, 6.96, 2.91], "Te78": [0.32, 5.59, 11.92], "Te79": [1.4, 2.55, 9.3], "Te80": [7.89, 5.2, 5.96], "Te81": [1.43, 10.8, 0.72], "Te82": [9.33, 3.43, 3.75], "Te83": [11.11, 5.2, 7.11], "Te84": [5.65, 4.79, 8.71], "Te85": [4.83, 1.45, 9.94], "Te87": [3.27, 4.51, 5.89], "Te88": [10.93, 9.69, 11.14], "Te89": [1.03, 9.76, 8.18], "Te91": [10.05, 3.43, 10.7], "Te92": [8.3, 7.69, 3.12], "Te93": [1.88, 8.21, 5.34], "Te94": [4.77, 8.89, 9.62], "Te95": [1.99, 5.94, 8.9], "Te97": [7.87, 7.28, 9.07], "Te98": [8.24, 11.42, 8.93], "Te99": [6.56, 9.83, 0.69], "Te100": [1.82, 1.35, 5.95], "Te101": [5.42, 5.25, 2.68], "Ni102": [10.76, 1.65, 7.26]}}, {"charge": "−1", "unpaired_electrons": 1, "carriers": "on or beside the defect", "formation_energy_in_r2scan_ev": 1.91, "correction_included_in_hse06_ev": 0.18, "bonds_of_the_added_Ni": "O at 1.85, O at 1.88, O at 1.88, O at 1.89, O at 2.11 Å", "atoms_with_most_spin": [{"atom": "Ni102", "spin": 1.02}], "other_minima": [{"uncorrected_energy_over_this_in_hse06_ev": -0.39, "unpaired_electrons": 3, "carriers": "some trapped elsewhere in the film"}], "unpaired_electrons_tried_in_either_method": [1, 3], "starts": {"HSE06": 2, "r²SCAN": 26}, "largest_force_ev_per_angstrom": 0.015, "relaxed_positions_of_atoms_that_moved_over_0.15_angstrom": {"O1": [7.56, 8.4, 1.28], "O2": [6.54, 1.21, 7.45], "O3": [0.8, 6.76, 4.55], "O6": [12.41, 0.97, 8.66], "O7": [9.96, 4.23, 5.26], "O8": [5.24, 3.62, 10.08], "O9": [9.32, 1.62, 8.57], "O10": [6.6, 6.89, 3.39], "O11": [2.6, 1.77, 10.55], "O12": [8.1, 2.38, 2.21], "O13": [5.03, 5.46, 5.73], "O14": [0.63, 7.79, 6.98], "O15": [1.54, 3.1, 5.2], "O16": [5.98, 5.93, 0.86], "O17": [2.73, 4.5, 7.27], "O18": [4.54, 8.49, 11.51], "O19": [0.38, 5.13, 8.45], "O20": [9.52, 1.77, 4.26], "O21": [5.66, 10.59, 10.22], "O22": [4.24, 2.8, 5.69], "O23": [11.77, 5.31, 2.79], "O24": [9.59, 10.54, 3.1], "O25": [6.98, 8.44, 9.97], "O26": [8.73, 8.79, 7.89], "O27": [11.13, 3.22, 7.68], "O29": [2.22, 6.82, 11.58], "O30": [4.22, 6.54, 3.45], "O31": [3.87, 4.7, 1.68], "O32": [3.96, 9.13, 4.34], "O34": [7.41, 9.23, 3.96], "O35": [8.86, 10.56, 5.86], "O36": [11.46, 7.05, 0.6], "O37": [1.78, 7.08, 2.06], "O38": [3.15, 7.22, 5.99], "O39": [10.66, 8.53, 10.39], "O41": [10.84, 10.53, 7.65], "O42": [11.42, 9.79, 4.79], "O44": [7.0, 6.63, 7.7], "O46": [8.75, 6.74, 4.95], "O47": [4.95, 9.52, 1.8], "O48": [6.98, 1.64, 9.99], "O49": [10.42, 5.1, 11.76], "O50": [-0.09, 1.03, 5.87], "O51": [2.1, 10.04, 7.0], "O52": [6.95, 5.68, 10.06], "O53": [2.31, 4.37, 9.96], "O55": [8.55, 5.85, 1.86], "O56": [5.57, 9.66, 7.61], "O57": [9.79, 5.67, 7.29], "O58": [1.2, 4.28, 0.45], "O59": [4.36, 5.98, 8.92], "O60": [4.93, 1.59, 11.76], "O62": [11.94, 3.04, 10.71], "O63": [11.92, 2.59, 2.15], "O64": [7.82, 4.01, -0.1], "O65": [9.68, 2.12, -0.14], "O67": [9.06, 10.84, 10.99], "O68": [3.15, 10.07, 9.47], "Te69": [5.4, 11.38, 6.91], "Te70": [7.79, 6.09, 12.5], "Te71": [3.18, 7.64, 0.46], "Te72": [4.87, 7.35, 5.11], "Te76": [11.98, 7.2, 2.72], "Te78": [0.35, 5.82, 11.68], "Te79": [1.44, 2.57, 9.4], "Te80": [8.36, 5.15, 5.85], "Te81": [1.26, 10.68, 0.72], "Te82": [9.36, 3.42, 3.37], "Te83": [11.45, 4.86, 6.8], "Te84": [5.89, 4.9, 8.75], "Te85": [4.99, 1.64, 9.89], "Te86": [1.24, 3.58, 2.29], "Te87": [3.34, 4.34, 5.41], "Te88": [10.34, 9.65, 11.77], "Te89": [1.44, 9.81, 8.73], "Te90": [10.06, 9.22, 6.57], "Te91": [10.04, 3.49, 10.82], "Te92": [8.27, 7.67, 3.08], "Te93": [1.55, 8.31, 5.48], "Te94": [4.95, 8.98, 9.58], "Te95": [2.32, 5.74, 8.67], "Te97": [8.14, 7.3, 9.04], "Te98": [8.31, 11.36, 9.19], "Te99": [6.41, 9.81, 0.69], "Te100": [1.77, 1.37, 5.98], "Ni102": [10.77, 1.4, 7.41]}}, {"charge": "−2", "unpaired_electrons": 2, "carriers": "on or beside the defect", "lowest_of_the_charges_tried_at_fermi_levels": "above 1.52 eV and below 3.21 eV", "formation_energy_in_r2scan_ev": 2.47, "correction_included_in_hse06_ev": 0.37, "bonds_of_the_added_Ni": "O at 2.00, O at 2.02, O at 2.02, O at 2.07, O at 2.08 Å", "atoms_with_most_spin": [{"atom": "Ni102", "spin": 1.77}], "unpaired_electrons_tried_in_either_method": [0, 2], "starts": {"HSE06": 1, "r²SCAN": 20}, "largest_force_ev_per_angstrom": 0.044, "relaxed_positions_of_atoms_that_moved_over_0.15_angstrom": {"O1": [7.73, 8.44, 1.19], "O2": [6.73, 1.07, 7.5], "O3": [0.98, 6.53, 4.69], "O4": [11.72, 10.96, 11.72], "O5": [7.31, 11.2, 1.74], "O6": [12.37, 0.96, 8.67], "O7": [9.75, 4.29, 5.4], "O8": [5.13, 3.6, 10.12], "O9": [9.27, 1.53, 8.86], "O10": [6.55, 7.06, 3.15], "O11": [2.58, 1.78, 10.45], "O12": [8.19, 2.46, 2.17], "O13": [5.85, 5.61, 5.39], "O14": [1.25, 7.56, 7.18], "O15": [2.14, 2.99, 5.13], "O17": [2.11, 4.77, 7.17], "O18": [4.45, 8.48, 11.5], "O19": [0.08, 5.5, 8.6], "O20": [9.39, 1.77, 4.41], "O21": [5.49, 10.56, 10.23], "O22": [4.37, 3.18, 6.89], "O23": [11.85, 5.17, 2.9], "O24": [9.72, 10.54, 3.14], "O25": [6.89, 8.49, 9.91], "O27": [10.97, 3.43, 7.91], "O29": [2.24, 6.75, 11.77], "O32": [4.02, 9.13, 4.25], "O34": [7.53, 9.25, 3.91], "O36": [11.45, 6.93, 0.8], "O37": [1.79, 7.11, 2.2], "O38": [3.55, 7.07, 5.91], "O39": [10.64, 8.57, 10.58], "O41": [10.93, 10.39, 7.62], "O42": [11.62, 9.65, 4.76], "O43": [6.09, 11.17, 5.23], "O44": [6.92, 6.71, 7.63], "O45": [1.9, 9.3, 12.29], "O46": [8.49, 6.72, 4.93], "O47": [5.14, 9.56, 1.83], "O48": [6.85, 1.57, 10.11], "O49": [10.46, 5.06, 11.72], "O50": [-0.02, 1.29, 5.82], "O51": [1.9, 10.11, 6.92], "O52": [6.74, 5.79, 10.06], "O53": [2.07, 4.37, 9.89], "O55": [8.46, 5.85, 1.81], "O56": [5.52, 9.62, 7.6], "O57": [9.54, 5.86, 7.4], "O58": [1.18, 4.18, 0.49], "O59": [4.2, 5.84, 8.69], "O60": [4.8, 1.56, 11.79], "O61": [11.97, 10.34, 1.98], "O62": [11.9, 2.95, 10.66], "O64": [7.79, 4.06, -0.2], "O65": [9.61, 2.16, -0.24], "O66": [2.61, 10.2, 2.17], "O67": [8.91, 10.74, 11.3], "O68": [3.05, 9.98, 9.36], "Te69": [5.51, 11.38, 6.97], "Te71": [3.15, 7.72, 0.53], "Te73": [11.44, 11.16, 3.71], "Te76": [12.02, 7.06, 2.86], "Te78": [0.34, 5.79, 11.8], "Te79": [1.38, 2.59, 9.32], "Te80": [7.92, 5.18, 5.87], "Te83": [11.15, 5.03, 6.97], "Te84": [5.76, 4.83, 8.76], "Te86": [1.33, 3.44, 2.3], "Te87": [3.38, 4.25, 5.81], "Te89": [1.3, 9.79, 8.69], "Te90": [10.04, 9.15, 6.59], "Te91": [10.04, 3.51, 10.69], "Te92": [8.32, 7.66, 3.04], "Te93": [1.9, 8.02, 5.49], "Te94": [4.88, 8.92, 9.56], "Te95": [1.99, 5.9, 8.71], "Te97": [8.03, 7.29, 9.0], "Te98": [8.26, 11.31, 9.38], "Te99": [6.56, 9.87, 0.67], "Te100": [1.8, 1.11, 6.0], "Ni102": [10.74, 1.46, 7.5]}}, {"charge": "−3", "unpaired_electrons": 1, "carriers": "some trapped elsewhere in the film", "lowest_of_the_charges_tried_at_fermi_levels": "above 3.21 eV", "formation_energy_in_r2scan_ev": 5.1, "correction_included_in_hse06_ev": 0.81, "bonds_of_the_added_Ni": "O at 2.01, O at 2.02, O at 2.04, O at 2.05, O at 2.06 Å", "atoms_with_most_spin": [{"atom": "Ni102", "spin": 1.77}, {"atom": "Te87", "spin": -0.55, "from_the_added_atom_angstrom": 6.1, "bonds": "O at 1.82, O at 2.15, O at 2.16 Å"}, {"atom": "O22", "spin": -0.13, "from_the_added_atom_angstrom": 5.9, "bonds": "Te at 1.82 Å"}], "other_minima": [{"uncorrected_energy_over_this_in_hse06_ev": 0.0, "unpaired_electrons": 3}, {"uncorrected_energy_over_this_in_hse06_ev": 0.29, "unpaired_electrons": 3}, {"uncorrected_energy_over_this_in_hse06_ev": 0.67, "unpaired_electrons": 1, "carriers": "on or beside the defect"}], "unpaired_electrons_tried_in_either_method": [1, 3], "starts": {"HSE06": 4, "r²SCAN": 16}, "largest_force_ev_per_angstrom": 0.027, "relaxed_positions_of_atoms_that_moved_over_0.15_angstrom": {"O1": [7.72, 8.39, 1.24], "O2": [6.69, 1.1, 7.48], "O3": [0.87, 6.65, 4.59], "O4": [11.72, 10.97, 11.71], "O5": [7.3, 11.18, 1.72], "O6": [12.47, 0.94, 8.64], "O7": [9.89, 4.21, 5.33], "O8": [5.14, 3.6, 10.04], "O9": [9.3, 1.58, 8.76], "O10": [6.63, 6.92, 3.32], "O11": [2.64, 1.82, 10.54], "O12": [8.18, 2.41, 2.16], "O13": [5.39, 5.5, 5.58], "O14": [0.92, 7.61, 7.05], "O15": [1.98, 2.95, 4.89], "O16": [5.98, 5.96, 0.83], "O17": [2.12, 4.67, 7.26], "O18": [4.46, 8.53, 11.52], "O19": [0.06, 5.52, 8.66], "O20": [9.44, 1.75, 4.33], "O21": [5.62, 10.56, 10.23], "O22": [4.43, 2.98, 6.45], "O23": [11.79, 5.25, 2.84], "O24": [9.7, 10.52, 3.14], "O25": [6.95, 8.43, 9.97], "O26": [8.72, 8.77, 7.9], "O27": [11.21, 3.4, 7.85], "O29": [2.27, 6.77, 11.71], "O30": [4.28, 6.55, 3.43], "O31": [3.87, 4.73, 1.62], "O32": [4.03, 9.12, 4.28], "O34": [7.51, 9.21, 3.96], "O36": [11.45, 6.99, 0.7], "O37": [1.78, 7.08, 2.12], "O38": [3.37, 7.2, 5.97], "O39": [10.63, 8.61, 10.51], "O41": [10.93, 10.39, 7.66], "O42": [11.54, 9.77, 4.83], "O44": [6.96, 6.65, 7.65], "O45": [1.87, 9.28, 12.26], "O46": [8.7, 6.7, 4.96], "O47": [5.19, 9.48, 1.88], "O48": [6.9, 1.62, 10.04], "O49": [10.47, 5.07, 11.68], "O50": [-0.02, 1.18, 5.74], "O51": [2.07, 10.01, 6.94], "O52": [6.83, 5.69, 10.03], "O53": [2.08, 4.41, 9.98], "O54": [2.13, 0.31, 4.21], "O55": [8.56, 5.83, 1.83], "O56": [5.58, 9.62, 7.62], "O57": [9.64, 5.7, 7.34], "O58": [1.16, 4.22, 0.45], "O59": [4.25, 5.88, 8.77], "O60": [4.89, 1.57, 11.78], "O61": [11.98, 10.32, 2.01], "O62": [11.94, 2.94, 10.65], "O63": [12.02, 2.54, 2.19], "O64": [7.8, 4.05, -0.16], "O65": [9.63, 2.17, -0.26], "O66": [2.68, 10.11, 2.09], "O67": [8.93, 10.79, 11.23], "O68": [3.15, 10.06, 9.41], "Te69": [5.47, 11.37, 6.97], "Te71": [3.14, 7.72, 0.52], "Te72": [5.07, 7.35, 5.05], "Te73": [11.38, 11.24, 3.72], "Te76": [11.99, 7.14, 2.8], "Te78": [0.36, 5.83, 11.73], "Te79": [1.47, 2.6, 9.35], "Te80": [8.28, 5.12, 5.9], "Te84": [5.8, 4.86, 8.69], "Te86": [1.31, 3.56, 2.3], "Te87": [3.71, 4.19, 5.29], "Te89": [1.42, 9.79, 8.68], "Te90": [10.07, 9.16, 6.61], "Te91": [10.09, 3.5, 10.68], "Te92": [8.33, 7.63, 3.09], "Te93": [1.73, 8.17, 5.49], "Te94": [4.91, 8.95, 9.58], "Te95": [2.09, 5.84, 8.67], "Te97": [8.07, 7.26, 9.03], "Te98": [8.29, 11.35, 9.31], "Te99": [6.56, 9.81, 0.69], "Te100": [1.82, 1.27, 5.81], "Ni102": [10.84, 1.43, 7.48]}}]}